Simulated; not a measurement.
{"formula": "Cu2ZnGeSe4", "space_group": "I-42m", "property": "point defect", "of": {"defect": "Al on Zn's site"}, "method": {"name": "r²SCAN supercell at one k-point, searched from several starting structures in PBEsol, corrected for its size, and set against HSE06's band edges, with the energies of the states that are stable or nearly so from a larger supercell of 128 atoms", "program": "VASP 6.6.1, with our DFT code for the band edges and the permittivity, and pydefect 0.10.1 for the correction", "known_error": "Twenty donors' levels were 0.15 eV from measured ones on average, but the seven deeper than 0.1 eV were 0.4 off and the worst 1.4; formation energies were 0.5 eV off for Schottky and Frenkel pairs, nearly all in halides, and a like calculation of neutral oxygen vacancies was 0.8 eV off; those tests had no larger supercell and no host whose gap r²SCAN closes."}, "notes": ["The remaining notes are on the crystal's structure and ground state.", "Another structure of this formula, one from our own calculations in space group I-4, lies 5 meV per atom below the crystal.", "r²SCAN puts Cu's and Ag's filled d levels too high, so such a compound's gap is typically 0.6 to 1.1 eV too narrow, and can close."], "caution": "Some of these results are doubtful; see the notes after them.", "structure": {"cell": {"a": 5.58, "c": 11.187}, "sites": [["Cu", "4d", 0, 0.5, 0.25], ["Zn", "2a", 0, 0, 0], ["Ge", "2b", 0, 0, 0.5], ["Se", "8i", 0.2451, 0.2451, 0.3709]], "relaxed_in": "r²SCAN", "starting_structure": "a calculated one from the Materials Project"}, "values": {"host_band_gap_eV": 0.8, "stable_charges": [1, 0], "transition_levels": [{"charges": "+1/0", "above_valence_band_eV": 0.8, "below_conduction_band_eV": 0.01, "kind": "shallow donor"}], "formation_energy_with_fermi_level_at_valence_band_top_eV": {"+1": 0.02, "0": 0.82}, "formation_energy_with_fermi_level_in_mid_gap_eV": 0.42, "growth_for_these_energies": {"favours_the_defect": "most", "chemical_potentials_from_elements_at_0_K_eV": {"Al": -1.91, "Zn": -1.23}, "in_equilibrium_with": ["the phases into which the crystal would decompose, in its place", "elemental Ge", "solid ZnSe from the Materials Project", "solid Cu₅Ge₂Se₇ (structure by analogy)", "solid ZnAl₂Se₄ from the Materials Project"]}}, "ground_state": {"method": "r²SCAN", "program": "our DFT code", "energy_above_hull_meV_per_atom": 8, "magnetic_order": "none"}, "notes_on_the_results": {"notes": ["Charges from +1 to −1 were calculated, in a supercell of 48 atoms whose images lie 10.4 Å apart. There, at one mean-value k-point, away from Γ, VASP relaxed seven defect structures with PBEsol, and then, with r²SCAN, the best at each charge that the defect held. A relaxation stops, often at its first step in the second functional, once it is predicted to gain under 4 meV more in the first or 8 meV in the second, and that gain is counted. One that runs out of steps may have up to 50 meV left. The size correction (after Kumagai and Oba) uses a static permittivity of 12.8 to 13.3 by axis, from our DFT code's perturbation theory with r²SCAN. That functional gives this crystal a direct gap of only 0.09 eV, so the permittivity is a rough one, from a coarse k-mesh that avoids the points of high symmetry.", "Aligned by the mean electrostatic potential, HSE06's valence-band top lies 0.54 eV below r²SCAN's, and its conduction-band bottom 0.16 eV above r²SCAN's, whose gap is 0.10 eV with the supercell's settings. Unless it is said below, a deep level stays put while those edges move, so its depth changes by that edge's shift.", "With r²SCAN, VASP also relaxed the states that are stable or nearly so in a larger supercell, of 128 atoms whose images lie 15.8 Å apart, and corrected them likewise. That changed their energies by 0.00 eV at +1. The results include those changes, while the structures and any other state's energy are the first cell's. Counting from the valence-band top, the first cell alone gave (+1/0) shallow, under 0.01 eV from the conduction-band bottom by a hydrogen-like model.", "The level (+1/0) is shallow: no deeper state of its electron was found by a search that began in PBEsol, and a hydrogen-like model with a calculated band mass of 0.088 free-electron masses binds it by under 0.01 eV.", "At a charge of +1, it has 4 Se at 2.43 Å, where Zn had 4 Se at 2.48 Å.", "These energies put the crystal 8 meV per atom above its competing phases of other formulas, which is within the functional's error, so it is taken as level with them, which narrows the chemical potentials' range or fixes them.", "At a charge of −1 the extra electrons spread widely from each of the search's usual starting structures that settled in PBEsol, whose conduction band lies too low. So three distorted starting structures were relaxed again at a k-point where that band lies 0.24 eV higher. None gave a settled structure with those electrons localised in the gap. A DX centre isn't ruled out.", "With so narrow a gap in r²SCAN the bands are far from parabolic, so the band mass is rough, and so is a shallow level's depth. Only the nearest neighbours are listed, so longer bonds may be left out."]}, "run_times": {"this_property": ["Our DFT code, r²SCAN single point (8 atoms, 75 k-points): 7 s on 4 vCPUs (AMD EPYC).", "Our DFT code, HSE06 single point with band energies, 2 runs (8 atoms, 5×5×5 k-mesh): 74 s (bands at 2 k-points) and 80 s (bands at 3 k-points) on 16 vCPUs (AMD EPYC).", "Our DFT code, HSE06 single point (8 atoms, 5×5×5 k-mesh): 39 s on 16 vCPUs (AMD EPYC).", "Our DFT code, r²SCAN single point with band energies (8 atoms, 147 k-points, bands at 4 k-points): 9 s on 4 vCPUs (AMD EPYC).", "Our DFT code, r²SCAN DFPT permittivity and Born charges with their ground state (8 atoms, 75 k-points): 11 min on 4 vCPUs (AMD EPYC).", "Our DFT code, r²SCAN DFPT Γ-point phonons with their ground state (8 atoms, 75 k-points): 12 min on 16 vCPUs (AMD EPYC).", "pydefect, finite-size charge corrections, 7 runs: 1 to 3 s each on 4 vCPUs (AMD EPYC), summing to 18 s.", "Its runs, timed or not, include those on the perfect crystal, and any on an element, but not those behind its hull of competing phases."]}}